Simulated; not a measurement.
{"formula": "U3Ni4Si4", "space_group": "Immm", "property": "plasma frequency and Fermi velocity", "method": {"name": "r²SCAN", "program": "The DFT code and BoltzTraP2 26.3.1", "known_error": "In our tests on 28 metals, its plasma frequencies missed the measured ones by 13% in the median and were mostly too high, most of all in the magnets Fe and FeSn, at 1.7 and 2.6 times the measured."}, "notes": ["BoltzTraP2 interpolated the bands from 1405 irreducible k-points. The sums over the Fermi surface are at 300 K, without spin–orbit coupling. The plasma frequency is Drude's, unscreened. All electrons are taken to have one mean free path λ, which isn't calculated. Correlations that make electrons heavier are left out.", "In reality an actinide's 5f bands are much changed by spin–orbit coupling and by correlation, which are left out, so these figures are only a rough guide wherever those bands reach the Fermi level.", "These are the figures of the magnetic order that is given, and can change much with that order.", "The remaining notes are on the crystal's structure and ground state.", "A partly filled 5f shell has several states in r²SCAN, and a calculation can end in one that is up to 0.1 eV per atom above the lowest, with another gap and another ranking of the magnetic orders. In our tests, r²SCAN's volumes for metals with moments on uranium ran from 4% too small to 7% too large.", "DFT can miss strong correlation in the 5f bands of uranium, so the real states at the Fermi level may be quite different.", "r²SCAN can give a metal moments that are too large, or that the real one lacks, and can choose the wrong order."], "caution": "The crystal's structure or ground state is in some doubt; see the notes after the results.", "values": {"plasma_frequency_eV": 1.58, "rms_fermi_velocity_1e5_m_per_s": 1.26, "resistivity_times_mean_free_path_1e-16_ohm_m2": 28.4, "lowest_plasma_frequency_eV": 1.15, "highest_plasma_frequency_eV": 2.03, "resistivity_times_mean_free_path_along_best_axis_1e-16_ohm_m2": 17.5, "resistivity_times_mean_free_path_along_worst_axis_1e-16_ohm_m2": 49.0}, "structure": {"cell": {"a": 3.981, "b": 3.995, "c": 22.959}, "sites": [["U", "2a", 0, 0, 0], ["U", "4j", 0.5, 0, 0.3497], ["Ni", "4i", 0, 0, 0.2493], ["Ni", "4j", 0.5, 0, 0.0978], ["Si", "4i", 0, 0, 0.4485], ["Si", "4j", 0.5, 0, 0.1979]], "relaxed_in": "r²SCAN", "starting_structure": "a calculated one from the Materials Project"}, "ground_state": {"method": "r²SCAN", "program": "dft", "energy_above_hull_meV_per_atom": 36, "magnetic_order": "antiferromagnetic"}, "notes_on_the_results": {"notes": ["The plasma frequency is 2.03 eV along b, 1.41 along a and 1.15 along c, with a root mean square of 1.58. On their own k-mesh, these sums have 0.99 states per eV and atom at the Fermi level.", "The resistivity times λ is 17.5 × 10⁻¹⁶ Ω m² along b, 35.4 along a and 49.0 along c, with a harmonic mean of 28.4.", "The remaining notes are on the crystal's structure and ground state.", "The ground state's moments on uranium are the spins alone, without the orbital moments that spin–orbit coupling brings. The real moments on uranium, and their order, may be quite different, and in many such metals they vanish.", "In its magnetic order, a distortion shifts atoms by up to 0.06 Å, which is averaged out in the structure that is given."]}, "run_times": {"this_property": ["r²SCAN single point with band energies, 15 runs (22 atoms, 315 k-points, spin-polarised): from 43 min (bands at 195 k-points) to 54 min (bands at 281 k-points) on 16 vCPUs (AMD EPYC), summing to 12 h.", "BoltzTraP2, band interpolation and Boltzmann transport, 4 runs (22 atoms, 32 bands): from 6 s (64 irreducible k-points) to 15 s (1,405 irreducible k-points) on 4 vCPUs, summing to 35 s.", "Together these used 196 vCPU-hours."]}}